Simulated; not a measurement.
{"formula": "Ba7Al4Ge9", "space_group": "Fmm2", "property": "Bader charges", "method": {"name": "r²SCAN, with Bader's analysis of the density", "program": "our DFT code", "known_error": "In our tests on over 100 crystals, our DFT code's and VASP's mean charges of an element differed by 0.01 e in the median, and by about 0.3 e at most, in perchlorates, where our DFT code's match a calculation with all the electrons."}, "notes": ["Sites are numbered by element in the order of the structure's list, and are given only where an element's atoms differ by 0.05 e or more.", "A Bader charge is not an oxidation state: in a salt it's usually smaller, and in an alloy it also counts how the atoms share the space.", "Our own script averages the atoms' charges, and gives any maximum of the density on a bond between two like atoms of a non-metal or metalloid to those atoms.", "Electrons between the atoms, as in an electride, count as an atom's unless the density has a maximum there."], "structure": {"cell": {"a": 10.395, "b": 25.778, "c": 8.7}, "sites": [["Ba", "4a", 0, 0, 0], ["Ba", "8b", 0.25, 0.25, 0.079], ["Ba", "16e", 0.2228, 0.1025, 0.3333], ["Al", "8c", 0, 0.0607, 0.626], ["Al", "8c", 0, 0.2002, 0.8349], ["Ge", "4a", 0, 0, 0.3892], ["Ge", "8c", 0, 0.145, 0.0674], ["Ge", "8c", 0, 0.1558, 0.5847], ["Ge", "8c", 0, 0.2031, 0.3195], ["Ge", "8d", 0.1899, 0, 0.6058]], "relaxed_in": "r²SCAN", "starting_structure": "a calculated one from the Materials Project"}, "values": {"mean_charges_e": {"Ba": 1.22, "Al": 1.24, "Ge": -1.5}, "charges_of_unlike_sites_e": {"Ge1": -1.18, "Ge2": -1.5, "Ge3": -1.76, "Ge4": -1.25, "Ge5": -1.65}, "mean_basin_volumes_Å3": {"Ba": 29.5, "Al": 14.7, "Ge": 35.3}}, "ground_state": {"method": "r²SCAN", "program": "our DFT code", "energy_above_hull_meV_per_atom": 2, "magnetic_order": "none"}, "run_times": {"this_property": ["Our DFT code, r²SCAN single point with Bader charges (20 atoms, 144 k-points): 34 s on 16 vCPUs (AMD EPYC)."]}}